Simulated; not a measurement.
{"formula": "Ca2SiB2O7", "space_group": "P-42_1m", "property": "quasiparticle band gap", "method": {"name": "G₀W₀ from r²SCAN, without phonons or spin–orbit coupling", "program": "dft", "known_error": "In our tests on 11 crystals to which it gave over 7 eV, G₀W₀ from r²SCAN missed the measured band gap by 0.45 eV on average and by up to 0.9, and was too wide in all five oxides and too narrow in three of four fluorides."}, "notes": ["Excitons absorb light below this gap: by some tens of meV in a covalent semiconductor, by up to several tenths of an eV in an oxide, and by 1 to 4 eV where molecular ions or separate groups, such as NO₂⁻ or VO₄³⁻, hold them.", "The DFT code gives the quasiparticle levels, and our own scripts extrapolate them in plane waves and k-points and interpolate them onto a denser mesh of k-points."], "caution": "Some of these results are doubtful; see the notes after them.", "values": {"band_gap_eV": 9.08, "gap_type": "indirect", "valence_top_at": "Z", "conduction_bottom_at": "Γ", "least_direct_gap_eV": 9.24, "least_direct_gap_at": "Γ", "numerical_error_eV": 0.08, "quasiparticle_weight_at_valence_top": 0.81, "quasiparticle_weight_at_conduction_bottom": 0.86, "gap_between_the_same_states_in_r²SCAN_eV": 6.62, "gap_between_the_same_states_with_bare_exchange_eV": 16.6}, "structure": {"cell": {"a": 7.103, "c": 4.806}, "sites": [["Ca", "4e", 0.1604, 0.6604, 0.4895], ["Si", "2a", 0, 0, 0], ["B", "4e", 0.3671, 0.8671, 0.0381], ["O", "2c", 0, 0.5, 0.8413], ["O", "4e", 0.3559, 0.8559, 0.7513], ["O", "8f", 0.0788, 0.1763, 0.813]], "relaxed_in": "r²SCAN", "starting_structure": "a measured one from the Crystallography Open Database"}, "ground_state": {"method": "r²SCAN", "program": "dft", "energy_above_hull_meV_per_atom": 0, "band_gap_eV": 6.61, "magnetic_order": "none"}, "notes_on_the_results": {"notes": ["Those differ slightly, which adds to the error of any difference between the runs, and can by itself fail a check.", "In r²SCAN the valence-band top is at M, where G₀W₀'s band is too near its own top to tell which is higher.", "On 32 k-points, with the screening and the empty bands cut off at 100 eV, G₀W₀'s gap is an unconverged 8.58 eV. Extrapolating the mesh, from 8 and 32 points, changes that by −0.01 eV. Extrapolating the basis, by runs with harder PAW files and cutoffs of up to 260 eV on a coarser mesh, and by a remainder that is fitted to higher cutoffs in small cells, changes it by +0.51 eV. The numerical error is about ±0.08 eV, mostly from the basis.", "Leaving out phonons usually makes so wide a gap wider than the real one, but G₀W₀ itself can fall short here, and the two errors then partly cancel: against measured gaps with the phonons' narrowing removed, G₀W₀ from r²SCAN was 0.3 eV too narrow in MgO and 0.9 in LiF."]}, "run_times": {"this_property": ["G₀W₀@r²SCAN quasiparticle energies with their ground state, 2 runs (24 atoms, 623 bands, 100 eV screening cutoff): 13 s (2 k-points) and 36 s (8 k-points) on 4 vCPUs (AMD EPYC).", "G₀W₀@r²SCAN quasiparticle energies with their ground state (24 atoms, 32 k-points, 623 bands, 100 eV screening cutoff): 35 s on 16 vCPUs (AMD EPYC).", "G₀W₀@r²SCAN quasiparticle energies with their ground state, 2 runs (24 atoms, 2 k-points): 74 s (664 bands, 105 eV screening cutoff) and 5.8 min (1,239 bands, 165 eV screening cutoff) on 4 vCPUs (AMD EPYC).", "G₀W₀@r²SCAN quasiparticle energies with their ground state (24 atoms, 2 k-points, 2,380 bands, 260 eV screening cutoff): 4.4 min on 16 vCPUs (AMD EPYC).", "r²SCAN single point with band energies (24 atoms, 48 k-points, bands at 3 k-points): 11 s on 4 vCPUs (AMD EPYC).", "Together these used 1.9 vCPU-hours."]}}